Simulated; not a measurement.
{"formula": "YV0.5Cr0.5O3", "space_group": "Pnma", "property": "random alloy", "of": {"alloy": "YV1-xCrxO3", "x": 0.5}, "method": {"name": "r²SCAN+U (U = 1 eV on Cr and 1 eV on V) on a special quasirandom cell of 80 atoms, at 0 K and without the entropy of mixing; the gap is HSE06's without spin–orbit coupling, from that cell's highest filled level to its lowest empty one", "program": "The DFT code, and icet 4.0 for the arrangement", "known_error": "In our tests on 44 magnetic insulators of 3d metals, HSE06 missed the measured gap, mostly an edge of absorption, by 0.7 eV on average, and was usually too wide."}, "notes": ["The gap is that of one small arrangement, whose outermost levels may lie on a few atoms, so it can differ in a larger cell.", "r²SCAN+U can choose the wrong magnetic order for an end member, or give one to a crystal that really has none.", "The distances are means over each shared site's 6 nearest atoms.", "The formation energy is relative to hcp Y (ferromagnetic in r²SCAN, unlike the real metal; the moments lower that metal by about 40 meV per Y atom), Cr's fitted energy, V's fitted energy and O₂'s fitted energy."], "structure": {"cell": {"a": 5.575, "b": 7.546, "c": 5.272}, "sites": [["Y", "4c", 0.0689, 0.25, 0.4797], [{"V": 0.5, "Cr": 0.5}, "4a", 0, 0, 0], ["O", "4c", 0.4626, 0.25, 0.6101], ["O", "8d", 0.2, 0.5562, 0.6898]], "relaxed_in": "r²SCAN+U", "starting_structure": "one between the relaxed YVO3 and YCrO3, both begun in the structure of YVO3, which is a measured one from the Crystallography Open Database"}, "values": {"band_gap_eV": 2.9, "mixing_energy_meV_per_atom": 2.2, "interaction_parameter_eV_per_shared_site": 0.044, "formation_energy_eV_per_atom": -3.255, "net_spin_moment_μB_per_atom": 0.0, "mean_sizes_of_spin_moments_in_atomic_spheres_μB": {"Cr": 2.38, "V": 1.47}, "density_g_per_cm3": 5.64, "volume_Å3_per_atom": 11.09, "volume_above_vegards_law_percent": -0.3, "mean_nearest_neighbour_distances_Å": {"V–O": 2.01, "Cr–O": 1.99}}, "ground_state": {"method": "r²SCAN+U", "program": "dft", "energy_above_hull_meV_per_atom": 2}, "notes_on_the_results": {"notes": ["The cell's spins were started in the antiferromagnetic order that was found for YCrO3, with its ions' orbitals filled as in the end members. Another cell, which was started in YVO3's order, gave a mixing energy of 3.6 meV per atom, at x = 0.5. No other start was tried, so a lower state may exist, and a real alloy's spins may be disordered. The mixing energy is taken from each end member's own lowest state, which for YVO3 is ferromagnetic.", "The structure is the supercell's average, in YVO3's symmetry, and the atoms lie up to 0.04 Å from its sites. A learned potential took the relaxation's first steps, and DFT finished it."]}, "run_times": {"this_property": ["r²SCAN+U single point, 12 runs (20 atoms): from 7 s (90 k-points, light settings) to 74 s (192 k-points, spin-polarised) on 4 vCPUs, summing to 6.8 min.", "r²SCAN+U single point, 21 runs (spin-polarised): from 14 s (20 atoms, 90 k-points, light settings) to 2.0 min (40 atoms, 48 k-points, light settings) on 16 vCPUs, summing to 20 min.", "r²SCAN+U search for the lowest filling of the orbitals, 2 runs (20 atoms, 18 k-points, spin-polarised, light settings): 43 s to 5.8 min each on 4 vCPUs (Intel Xeon).", "r²SCAN+U relaxation, 2 runs (20 atoms, spin-polarised): 73 s (90 k-points, 4 steps) and 84 s (36 k-points, 8 steps) on 4 vCPUs.", "r²SCAN+U relaxation (40 atoms, 24 k-points, spin-polarised, 5 steps): 6 s on one H100 GPU.", "r²SCAN+U single point with band energies (20 atoms, 200 k-points, bands at 118 k-points, spin-polarised): 41 s on 16 vCPUs (AMD EPYC).", "r²SCAN+U single point with band energies (20 atoms, 200 k-points, bands at 24 k-points, spin-polarised): 64 s on 4 vCPUs (Intel Xeon Platinum 8375C).", "The learned potential PET-OMat, first guess at the structure, which DFT may not use (20 atoms): 12 s on 4 vCPUs (AMD EPYC).", "r²SCAN+U single point, 10 runs (20 atoms): from 14 s (54 k-points, light settings) to 21 s (54 k-points, spin-polarised) on 4 vCPUs (AMD EPYC), summing to 2.8 min.", "r²SCAN+U single point, 17 runs (spin-polarised): from 11 s (20 atoms, 54 k-points, light settings) to 15 min (80 atoms, 48 k-points) on 16 vCPUs (AMD EPYC), summing to 26 min.", "r²SCAN+U relaxation, 4 runs (spin-polarised): from 13 s (20 atoms, 54 k-points, 5 steps) to 14 min (80 atoms, 3×3×3 k-mesh, 3 steps) on 16 vCPUs (AMD EPYC), summing to 21 min.", "r²SCAN+U single point with band energies, 4 runs (spin-polarised): from 24 s (20 atoms, 200 k-points, bands at 51 k-points) to 27 min (80 atoms, 48 k-points, bands at 36 k-points) on 16 vCPUs (AMD EPYC), summing to 52 min.", "The learned potential PET-OMat, relaxations of the shaken end members, with the choice of their supercell (80 atoms): 41 s on 4 vCPUs (AMD EPYC).", "icet and the learned potential PET-OMat, search for a special quasirandom structure, and its relaxation to start DFT from (80 atoms): 36 s on 4 vCPUs (AMD EPYC).", "r²SCAN+U relaxation, unconverged, 2 runs (80 atoms, 3×3×3 k-mesh, spin-polarised, 6 steps): 23 to 31 min each on 16 vCPUs (AMD EPYC).", "HSE06 single point with band energies (80 atoms, 8 k-points, bands at 1 k-point, spin-polarised): 6.8 min on 32 vCPUs (AMD EPYC).", "Together these used 51 vCPU-hours and 6 s of an H100.", "Its runs, timed or not, include those on its pure end members."]}}